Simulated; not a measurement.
{"formula": "UIrGa5", "space_group": "P4/mmm", "property": "surface energy and work function", "of": {"face": "(1 1 2)", "termination": "2 Ga, with UIrGa at 0.23 Å beneath it as cut"}, "method": {"name": "r²SCAN on a slab", "program": "dft", "known_error": "In our r²SCAN tests on four faces of Fe and Ni, work functions were 0.25 to 1.0 eV too low, and Fe's mean surface energy matched measurement; other magnets' are untested."}, "notes": ["The slab was started in the crystal's magnetic order, and no other was tried at the face.", "Its f electrons can settle in other orbitals than the crystal's, which isn't checked directly. In our tests that moved a metal's surface energy by about 0.1 J/m², and made an oxide's far too high.", "The surface stress is rough: in our test on one face of a metal, it went from 0.8 to 1.9 N/m with the mesh and the thickness.", "The moments are sizes, for each element's outermost atoms, however deep those lie. Each is within a sphere whose radius is about 0.4 of its atom's shortest bond, so a change in that bond at the face changes the value by that alone.", "The cut breaks 17.9 Ga–Ga (2.69 to 3.06 Å), 10.8 U–Ga (2.97 to 3.06 Å), 7.2 Ir–Ga (2.54 Å) and 3.6 U–Ir (3.38 Å) bonds per nm², for the two new faces together.", "The slab is bare and stoichiometric. A learned potential (PET-OMat) chose its cut and starting positions, from which r²SCAN relaxed it. A reconstruction may have been missed, and no other thickness was tried.", "The values leave out spin–orbit coupling.", "The remaining notes are on the crystal's structure and ground state.", "A partly filled 5f shell has several states in r²SCAN, and a calculation can end in one that is up to 0.1 eV per atom above the lowest, with another gap and another ranking of the magnetic orders. In our tests, r²SCAN's volumes for metals with moments on uranium ran from 4% too small to 7% too large.", "DFT can miss strong correlation in the 5f bands of uranium, so the real states at the Fermi level may be quite different.", "r²SCAN can give a metal moments that are too large, or that the real one lacks, and can choose the wrong order."], "caution": "Some of these results are doubtful; see the notes after them.", "values": {"surface_energy_J_per_m2": 1.43, "work_function_eV": 4.24, "tensile_surface_stress_averaged_over_directions_N_per_m": 1.4, "outer_atoms_move_out_from_slab_middle_A": {"Ga": 0.15}, "moment_within_spheres_of_topmost_atoms_μB": {"U": 2.34}, "their_moment_within_spheres_in_the_crystal_μB": {"U": 2.21}}, "structure": {"cell": {"a": 4.323, "c": 6.767}, "sites": [["U", "1a", 0, 0, 0], ["Ir", "1b", 0, 0, 0.5], ["Ga", "1c", 0.5, 0.5, 0], ["Ga", "4i", 0, 0.5, 0.3015]], "relaxed_in": "r²SCAN", "starting_structure": "a measured one from the Crystallography Open Database", "slab": {"atoms": 70, "thickness_A": 11.3, "surface_cell": {"a": 6.11, "b": 18.24, "gamma": 90.0}}}, "ground_state": {"method": "r²SCAN", "program": "dft", "energy_above_hull_meV_per_atom": 0, "magnetic_order": "antiferromagnetic"}, "notes_on_the_results": {"notes": ["Those differ slightly, which adds to the error of any difference between the runs, and can by itself fail a check.", "The final run, on a finer mesh than the relaxation's, leaves forces of up to 0.13 eV/Å, so the moves are rough.", "The remaining notes are on the crystal's structure and ground state.", "The ground state's moments on uranium are the spins alone, without the orbital moments that spin–orbit coupling brings. The real moments on uranium, and their order, may be quite different, and in many such metals they vanish."]}, "run_times": {"this_property": ["The learned potential PET-OMat, first guess at the structure, which DFT may not use (14 atoms): 10 s on 4 vCPUs (AMD EPYC).", "The learned potential PET-OMat, screening and relaxations of candidate slabs, 3 runs (at most 96 atoms): from 40 s (1 face) to 3.3 min (12 faces) on 16 vCPUs (AMD EPYC), summing to 5.8 min.", "r²SCAN relaxation in a fixed cell, 3 runs (spin-polarised, cell with vacuum): from 50 s (28 atoms, 36 k-points, 5 steps) to 5.8 min (70 atoms, 12 k-points, 6 steps) on 16 vCPUs (AMD EPYC), summing to 9.9 min.", "r²SCAN single point, 2 runs (spin-polarised, cell with vacuum): 18 min (42 atoms, 49 k-points) and 68 min (70 atoms, 27 k-points) on 16 vCPUs (AMD EPYC).", "r²SCAN single point, 6 runs (spin-polarised): from 44 s (28 atoms, 81 k-points, cell with vacuum) to 7.6 min (14 atoms, 783 k-points) on 16 vCPUs (AMD EPYC), summing to 25 min.", "r²SCAN relaxation in a fixed cell (42 atoms, 25 k-points, spin-polarised, cell with vacuum, 4 steps): 22 min on 16 vCPUs (AMD EPYC).", "Together these used 40 vCPU-hours.", "These runs were for 4 cuts of its faces together."]}}